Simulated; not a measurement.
{"material": "amorphous SiO₂/largely crystalline HfO₂ with an oxide layer of 50% Al and 50% Sc", "family": "dipole layers between amorphous silica and largely crystalline hafnia", "design": {"dopant": "Sc", "codopant": "Al", "share": 50}, "added_cations_1e14_per_cm2": {"Al": 3.63, "Sc": 3.63}, "method": "Learned potentials made this structure. NEP89 quenched the two films, and PET-MAD relaxed them, and then, with every mass set to 25 u, melted the middle of the stack at 5000 K, held it at 3200 K for 4.5 ps, cooled it to 1400 K in 9 ps and then to 100 K, and relaxed it. r²SCAN at 500 eV (PAW, Γ point, dipole correction) then relaxed it for up to 12 steps, towards 0.12 eV/Å. Atoms tagged 0 stayed where the potentials put them, and those tagged 2 moved as one body. The undoped stacks' and crystalline oxides' values were calculated beforehand in the DFT code, with the same PAW files. A threshold shift is the vacuum step of a blank, which is the same stack with a layer of HfO₂, less this stack's.", "check_against_measurements": "This method missed its check: for six elements, differences between mean shifts were 0.32 V off, where 0.25 was allowed and predicting no change gives 0.44. That supports a large change's direction, and not its size. The other quantities are unchecked. Measured with Al alone, in other stacks: +40 mV for each 10¹⁴/cm² (Suarez-Segovia et al., IEEE Electron Device Letters), and +0.12 V for 0.56 nm of its oxide (Zheng et al., IEEE Transactions on Electron Devices, 2022). Measured with Sc alone, in other stacks: −0.05 V for a whole film of its oxide, with fixed charge taken out (Adachi et al., ECS Transactions 11(4), 157, 2007).", "limits": "There is no silicon channel, gate metal or fixed charge, and the layer was put at the interface by hand. The potentials have no explicit long-range electrostatics. PET-MAD's energies favour large dipoles more than r²SCAN's do, so it probably exaggerates differences between layers. The slab's free faces can set its gap. The melt's height is fixed by an assumed volume for each oxide, which the added thickness mostly repeats.", "note": "This is one small glass. Its step scatters from glass to glass by 0.6 to 1.2 V, depending on the layer, so only the mean of many is a prediction. A state's shares are as the DFT code divides it among the atoms, and another division would give other shares.", "zero_of_the_shifts": "The blank only adds HfO₂ to HfO₂, which should shift nothing, yet its vacuum step lies 0.26 ± 0.05 V from that of the stack with no layer, for an unknown cause. So the zero of these shifts is unsure by about that much, and those from the blank were mostly more negative than the measured ones. This layer's mean shift is negative from the blank and positive from the stack with no layer, so the calculation doesn't show which way it moves a threshold.", "threshold_shift_of_all_cells_V": {"mean": -0.108, "standard_error": 0.071, "cells": 127, "mean_from_the_stack_with_no_layer": 0.156}, "r2SCAN": {"vacuum_step_hafnia_less_silica_eV": -1.969, "slab_gap_eV": 4.27, "highest_filled_state_shares": {"Si": 0.0, "O": 0.94, "Hf": 0.05, "Sc": 0.01, "Al": 0.0}, "lowest_empty_state_shares": {"Si": 0.0, "O": 0.4, "Hf": 0.6, "Sc": 0.0, "Al": 0.0}, "threshold_shift_V": 0.275, "largest_force_left_eV_per_angstrom": 0.094, "dopants": {"Al": {"effective_coordination_number": 3.9, "oxygen_bond_angstrom": 1.763, "share_of_its_oxygens_on_Si": 0.6, "share_of_its_oxygens_on_Hf": 0.4}, "Sc": {"effective_coordination_number": 4.89, "oxygen_bond_angstrom": 2.091, "share_of_its_oxygens_on_Si": 0.61, "share_of_its_oxygens_on_Hf": 0.61}}, "Si_O_Si_bridges": 36, "oxygens_on_one_Si": 24, "O_O_bonds": 0}, "structure_from_the_learned_potentials": {"cell_angstrom": [10.5, 10.5, 29.0], "elements": "Si O O O O O Si O O O O O Si Si O Si O O O Si O O O Si O Si Si Si O O Si Si O Si Si Si O O O Si Si O Si O O Si O O O O O Si O Si O O O O Si O Si O Si O O O O O O O O O O O O O O O Hf Hf O O O O O Hf Hf Hf Hf O O O O O O O Hf O Hf Hf O Hf O Hf Hf O O O O O Hf O O O O O O Hf O O O Hf O O Hf Hf O Hf O O Hf O Hf Hf O Hf O O O O O O Hf Hf O Sc Sc O O O O O O O Sc Al O Al Sc O O Al Al O", "tags": "11011111001111111000010010000111011000100000100000101010101000101110011111122212122121211121221121222221222111211212211212111112221221221112221111111111111111111111", "positions_angstrom": [[1.307, 9.649, 13.722], [1.243, 3.852, 17.758], [5.498, 1.942, 7.951], [4.919, 8.425, 12.021], [7.093, 9.752, 11.876], [3.237, 7.48, 10.385], [2.237, 6.529, 9.548], [2.399, 1.72, 16.813], [8.62, 5.064, 6.851], [3.021, 6.167, 8.157], [2.886, 9.281, 13.937], [4.889, 5.83, 11.502], [6.422, 8.516, 11.136], [5.477, 4.532, 12.278], [0.674, 8.098, 13.914], [10.343, 3.744, 14.222], [7.254, 7.169, 11.418], [2.45, 4.68, 5.948], [6.457, 4.384, 8.18], [3.416, 8.642, 6.412], [3.221, 0.674, 7.591], [8.189, 5.738, 9.453], [1.993, 8.897, 7.208], [6.089, 3.212, 7.129], [4.735, 1.692, 15.45], [8.752, 9.887, 7.473], [2.376, 6.126, 6.642], [6.188, 8.374, 7.963], [5.011, 3.895, 6.125], [3.752, 1.541, 10.025], [0.99, 2.499, 16.885], [3.597, 2.071, 11.553], [9.232, 0.253, 6.174], [7.948, 5.74, 11.058], [3.991, 1.973, 16.842], [0.744, 7.982, 7.735], [3.233, 3.182, 7.944], [9.786, 8.64, 7.646], [0.96, 7.497, 9.251], [7.53, 5.58, 7.967], [8.826, 3.444, 6.752], [0.48, 1.343, 7.791], [0.002, 1.269, 6.232], [3.533, 9.895, 5.382], [0.482, 2.885, 15.409], [3.462, 3.5, 6.344], [7.404, 2.807, 6.281], [4.726, 8.61, 7.345], [8.807, 0.345, 8.792], [3.287, 2.171, 5.438], [5.256, 4.634, 13.881], [3.953, 1.818, 8.493], [0.608, 10.328, 15.009], [2.821, 0.724, 5.985], [2.046, 2.587, 11.78], [9.991, 2.781, 5.825], [4.674, 3.252, 11.737], [9.069, 2.975, 8.294], [3.917, 7.062, 11.769], [6.768, 6.92, 7.545], [9.789, 1.638, 8.852], [0.836, 6.633, 6.804], [2.496, 8.716, 18.418], [7.237, 9.408, 7.299], [3.936, 0.817, 12.453], [10.324, 1.906, 10.346], [0.913, 10.454, 12.395], [3.229, 7.18, 5.731], [1.272, 0.677, 5.471], [9.409, 5.648, 11.784], [7.287, 2.168, 16.308], [6.107, 8.629, 9.568], [1.055, 5.436, 19.646], [9.127, 5.361, 20.093], [5.739, 9.89, 14.252], [10.144, 5.406, 23.569], [2.087, 5.412, 23.608], [7.655, 3.664, 21.8], [10.479, 3.768, 19.528], [0.939, 0.156, 23.189], [9.066, 4.62, 14.739], [10.182, 3.655, 21.612], [2.088, 8.905, 23.608], [6.522, 2.383, 19.299], [4.889, 5.418, 23.55], [7.84, 8.826, 18.307], [3.52, 8.91, 22.074], [8.549, 5.507, 16.599], [5.047, 3.769, 19.494], [1.183, 2.143, 19.961], [4.89, 1.917, 23.552], [7.279, 0.311, 18.203], [10.181, 7.158, 21.612], [4.93, 7.162, 21.592], [9.061, 1.937, 19.942], [8.092, 10.426, 14.933], [8.772, 5.413, 22.096], [4.597, 7.169, 15.09], [8.772, 1.914, 22.096], [0.94, 7.158, 23.191], [7.657, 7.165, 21.801], [6.18, 0.166, 23.184], [4.889, 8.915, 23.548], [0.193, 0.594, 19.552], [0.941, 3.657, 23.191], [2.401, 0.158, 21.79], [4.929, 3.661, 21.595], [1.567, 9.957, 18.793], [3.698, 5.38, 19.853], [4.34, 3.524, 17.433], [6.182, 3.664, 23.183], [6.328, 8.885, 16.765], [6.18, 8.839, 19.562], [7.329, 5.415, 23.613], [4.102, 1.909, 19.98], [2.404, 3.661, 21.793], [10.144, 8.914, 23.568], [9.602, 9.093, 15.414], [9.047, 4.027, 17.886], [2.091, 1.907, 23.608], [6.274, 5.337, 19.536], [6.182, 7.165, 23.18], [6.665, 5.503, 16.334], [8.638, 6.938, 18.127], [5.211, 6.988, 19.56], [4.819, 5.227, 15.709], [3.548, 8.533, 19.689], [3.521, 1.91, 22.076], [7.332, 1.917, 23.618], [7.653, 0.167, 21.802], [8.15, 2.198, 18.033], [7.329, 8.917, 23.614], [3.52, 5.413, 22.076], [5.561, 0.541, 19.525], [2.401, 7.16, 21.789], [8.771, 8.916, 22.094], [9.178, 8.864, 19.936], [4.564, 6.637, 17.68], [7.026, 4.563, 11.729], [4.928, 0.164, 21.595], [10.149, 1.907, 23.564], [10.18, 0.154, 21.609], [10.176, 6.97, 19.53], [6.313, 0.468, 16.016], [1.461, 7.42, 18.294], [2.437, 5.544, 18.102], [2.539, 7.161, 14.743], [4.756, 0.749, 17.686], [0.76, 4.982, 13.586], [9.683, 6.97, 15.733], [9.416, 9.477, 17.291], [2.905, 6.717, 12.925], [8.445, 8.157, 13.808], [3.253, 8.818, 16.97], [9.708, 6.565, 13.713], [4.798, 8.055, 16.592], [2.767, 5.567, 16.007], [4.364, 9.865, 13.197], [0.648, 4.397, 11.634], [1.766, 5.245, 10.362], [10.185, 2.79, 12.895], [7.365, 9.521, 13.591], [0.562, 1.562, 11.893], [10.301, 1.654, 17.674]]}, "structure_after_r2SCAN": {"cell_angstrom": [10.5, 10.5, 29.0], "elements": "Si O O O O O Si O O O O O Si Si O Si O O O Si O O O Si O Si Si Si O O Si Si O Si Si Si O O O Si Si O Si O O Si O O O O O Si O Si O O O O Si O Si O Si O O O O O O O O O O O O O O O Hf Hf O O O O O Hf Hf Hf Hf O O O O O O O Hf O Hf Hf O Hf O Hf Hf O O O O O Hf O O O O O O Hf O O O Hf O O Hf Hf O Hf O O Hf O Hf Hf O Hf O O O O O O Hf Hf O Sc Sc O O O O O O O Sc Al O Al Sc O O Al Al O", "tags": "11011111001111111000010010000111011000100000100000101010101000101110011111122212122121211121221121222221222111211212211212111112221221221112221111111111111111111111", "positions_angstrom": [[1.514, 9.575, 13.608], [1.562, 3.875, 17.718], [5.498, 1.942, 7.951], [5.08, 8.342, 12.009], [7.237, 9.693, 11.854], [3.305, 7.48, 10.398], [2.278, 6.555, 9.556], [2.738, 1.757, 16.76], [8.62, 5.064, 6.851], [3.021, 6.167, 8.157], [3.085, 9.194, 13.845], [5.035, 5.765, 11.347], [6.565, 8.454, 11.12], [5.629, 4.496, 12.185], [0.88, 8.033, 13.796], [10.557, 3.694, 14.207], [7.41, 7.12, 11.413], [2.45, 4.68, 5.948], [6.457, 4.384, 8.18], [3.416, 8.642, 6.412], [3.221, 0.674, 7.591], [8.267, 5.729, 9.409], [1.993, 8.897, 7.208], [6.089, 3.212, 7.129], [5.079, 1.743, 15.422], [8.752, 9.887, 7.473], [2.376, 6.126, 6.642], [6.188, 8.374, 7.963], [5.011, 3.895, 6.125], [3.814, 1.5, 10.021], [1.321, 2.522, 16.848], [3.725, 2.015, 11.555], [9.232, 0.253, 6.174], [8.085, 5.694, 11.012], [4.327, 2.012, 16.814], [0.744, 7.982, 7.735], [3.233, 3.182, 7.944], [9.786, 8.64, 7.646], [0.999, 7.519, 9.259], [7.53, 5.58, 7.967], [8.826, 3.444, 6.752], [0.48, 1.343, 7.791], [0.002, 1.269, 6.232], [3.533, 9.895, 5.382], [0.788, 2.884, 15.376], [3.462, 3.5, 6.344], [7.404, 2.807, 6.281], [4.726, 8.61, 7.345], [8.807, 0.345, 8.792], [3.287, 2.171, 5.438], [5.487, 4.668, 13.789], [3.953, 1.818, 8.493], [0.856, 10.268, 14.911], [2.821, 0.724, 5.985], [2.173, 2.523, 11.773], [9.991, 2.781, 5.825], [4.799, 3.201, 11.729], [9.069, 2.975, 8.294], [4.076, 6.988, 11.711], [6.768, 6.92, 7.545], [9.789, 1.638, 8.852], [0.836, 6.633, 6.804], [2.852, 8.757, 18.393], [7.237, 9.408, 7.299], [4.118, 0.762, 12.44], [10.374, 1.911, 10.342], [1.083, 10.384, 12.294], [3.229, 7.18, 5.731], [1.272, 0.677, 5.471], [9.545, 5.577, 11.732], [7.647, 2.143, 16.269], [6.166, 8.581, 9.574], [1.416, 5.463, 19.604], [9.501, 5.405, 20.062], [5.934, 9.842, 14.246], [10.536, 5.443, 23.544], [2.478, 5.449, 23.583], [8.047, 3.701, 21.775], [10.823, 3.802, 19.492], [1.33, 0.193, 23.164], [9.302, 4.577, 14.761], [10.573, 3.693, 21.586], [2.48, 8.942, 23.583], [6.882, 2.42, 19.251], [5.28, 5.455, 23.525], [8.186, 8.846, 18.287], [3.911, 8.948, 22.049], [8.831, 5.524, 16.598], [5.425, 3.804, 19.469], [1.536, 2.184, 19.928], [5.282, 1.954, 23.527], [7.612, 0.32, 18.192], [10.572, 7.195, 21.587], [5.321, 7.2, 21.566], [9.418, 1.964, 19.916], [8.328, 10.4, 14.83], [9.164, 5.451, 22.071], [4.847, 7.182, 15.045], [9.163, 1.951, 22.071], [1.331, 7.196, 23.166], [8.049, 7.203, 21.776], [6.572, 0.203, 23.158], [5.28, 8.952, 23.523], [0.553, 0.632, 19.54], [1.332, 3.694, 23.166], [2.792, 0.195, 21.765], [5.32, 3.698, 21.57], [1.908, 9.976, 18.791], [4.061, 5.408, 19.836], [4.673, 3.552, 17.421], [6.573, 3.702, 23.158], [6.645, 8.881, 16.745], [6.541, 8.856, 19.553], [7.72, 5.452, 23.588], [4.472, 1.95, 19.964], [2.795, 3.698, 21.768], [10.536, 8.951, 23.543], [9.836, 9.067, 15.328], [9.355, 4.039, 17.854], [2.482, 1.944, 23.583], [6.625, 5.394, 19.486], [6.573, 7.202, 23.155], [6.951, 5.544, 16.279], [9.005, 6.966, 18.093], [5.545, 7.028, 19.518], [5.11, 5.251, 15.629], [3.901, 8.572, 19.665], [3.912, 1.947, 22.051], [7.723, 1.954, 23.593], [8.045, 0.204, 21.777], [8.514, 2.186, 17.987], [7.72, 8.954, 23.589], [3.911, 5.45, 22.051], [5.913, 0.575, 19.485], [2.792, 7.198, 21.764], [9.163, 8.953, 22.069], [9.551, 8.907, 19.894], [4.856, 6.669, 17.643], [7.171, 4.49, 11.635], [5.32, 0.201, 21.57], [10.54, 1.944, 23.539], [10.571, 0.191, 21.584], [10.55, 7.007, 19.499], [6.621, 0.48, 15.968], [1.832, 7.45, 18.27], [2.8, 5.554, 18.075], [2.763, 7.111, 14.691], [5.092, 0.794, 17.661], [0.936, 4.924, 13.512], [9.969, 6.948, 15.67], [9.693, 9.504, 17.192], [3.146, 6.581, 12.913], [8.624, 8.091, 13.79], [3.605, 8.892, 16.957], [9.898, 6.511, 13.658], [5.1, 8.074, 16.537], [3.062, 5.555, 15.971], [4.576, 9.805, 13.162], [0.76, 4.306, 11.58], [1.841, 5.262, 10.37], [10.339, 2.708, 12.918], [7.545, 9.451, 13.559], [0.68, 1.504, 11.858], [10.652, 1.664, 17.651]]}, "run_times": ["melt and quench of 2 cells with the learned potential PET-MAD, 64 runs (164 atoms): 2,060 to 5,225 s each on 4 vCPUs (AMD EPYC, Intel Xeon).", "r²SCAN relaxation, 128 runs (164 atoms): 98 to 963 s each on 16 vCPUs (AMD EPYC, Intel Xeon).", "HSE06 single point, 4 runs (164 atoms): 377 to 1,376 s each on 16 vCPUs (AMD EPYC, Intel Xeon)."]}